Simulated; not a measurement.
{"formula": "ScHfN2", "space_group": "P6_3/mmc", "property": "orbital make-up of the electronic states", "method": {"name": "r²SCAN, with Löwdin's projections of the states", "program": "our DFT code", "known_error": "In our tests on 61 crystals, our DFT code and VASP agreed within 0.05 eV on a centre and 1 point on a share nine times in ten, but another choice of orbitals often changes a share by 10 to 60% of itself, and typically moves a centre by 0.1 eV, or by 0.3 for an early metal's d and 0.7 for a metal's p."}, "notes": ["Our DFT code projects the states on free atoms' orbitals, made orthogonal by Löwdin's method, and our own script averages over energy, so counts and shares are approximate.", "A shell's centre is the mean energy of the middle 80% of its filled states, over all its element's atoms, and its marks are the means around their 10% and 90% points. Its count includes its share of the bonds, so a formally empty shell has one too.", "What a shell has below the lowest energy that is counted, as in the 2s bands of N, O and F, is left out, so its count can be short.", "Energies are from the Fermi level, and states are counted down to −12 eV. A shell may have gaps between its marks, so its centre is a mean and needn't be a level. Weight in a distant band can pull a mark far out, and the centre too.", "Densities of states are of both spins, and are converged to about 5%, except beside narrow peaks and in dips. Those at the Fermi level are averaged over about 0.1 eV, so beside a steep edge they take in its tail.", "The rest of the states lies in shells that aren't named, such as most elements' outer s, or in no orbital, as between the atoms. Most metals' empty p shells aren't projected on, so their neighbours' counts and shares take in part of that weight.", "The d shell of Sc is wide enough to take in part of the neighbours' states, so its weight in the filled states and at the Fermi level can be too high.", "These states are calculated without spin–orbit coupling, which would split Hf 5d."], "values": {"filled_shells": {"Sc 3d": {"electrons_per_atom": 1.6, "centre_eV": -3.61, "lower_mark_eV": -6.2, "upper_mark_eV": -0.3}, "Hf 5d": {"electrons_per_atom": 2.2, "centre_eV": -4.86, "lower_mark_eV": -6.8, "upper_mark_eV": -1.2}, "N 2p": {"electrons_per_atom": 4.2, "centre_eV": -4.85, "lower_mark_eV": -6.5, "upper_mark_eV": -3.3}}, "states_at_the_fermi_level_per_eV_per_atom": 0.26, "mean_states_per_eV_per_atom_in_ranges_from_the_fermi_level": {"−1.5 to 0 eV": 0.16, "−0.3 to 0 eV": 0.25, "0 to 0.3 eV": 0.33, "0 to 1.5 eV": 0.26}, "shares_at_the_fermi_level_percent": {"Sc 3d": 52, "Hf 5d": 27, "N 2p": 15, "the rest": 5}, "states_at_the_fermi_level_per_eV_per_atom_of_its_element": {"Sc 3d": 0.56, "Hf 5d": 0.28, "N 2p": 0.081}}, "structure": {"cell": {"a": 3.174, "c": 10.605}, "sites": [["Sc", "2c", "1/3", "2/3", 0.25], ["Hf", "2a", 0, 0, 0], ["N", "4f", "1/3", "2/3", 0.6184]], "relaxed_in": "r²SCAN", "starting_structure": "a calculated one from the Alexandria database"}, "ground_state": {"method": "r²SCAN", "program": "our DFT code", "energy_above_hull_meV_per_atom": 81, "magnetic_order": "none"}, "notes_on_the_results": {"notes": ["Within 1.5 eV of the Fermi level the density of states, per eV and atom and averaged over about 0.1 eV, is highest (0.36) at the upper end of that range. Within 1.5 eV of the Fermi level it is lowest (0.055) at the lower end of that range.", "The remaining notes are on the crystal's structure and ground state.", "The crystal lies 81 meV per atom above another structure of this formula, one from Alexandria in space group R-3m."]}, "run_times": {"this_property": ["Our DFT code, r²SCAN single point with density of states (8 atoms, 676 k-points, 4,032-point k-mesh for the density of states): 30 s on 4 vCPUs (AMD EPYC)."]}}